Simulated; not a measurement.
{"formula": "CsGaSe3", "space_group": "P2_1/c", "property": "point defect", "of": {"defect": "interstitial H"}, "method": {"name": "r²SCAN+rVV10 supercell at one k-point, searched from several starting structures in PBEsol, corrected for its size, and set against HSE06's band edges", "program": "VASP 6.6.1, with our DFT code for the band edges and the permittivity, and pydefect 0.10.1 for the correction", "known_error": "This sort of defect wasn't checked systematically, but donors' levels deeper than 0.1 eV were 0.4 eV from measured ones on average, and anion vacancies' 0.6 eV, and localised holes were up to 0.8 eV too deep; formation energies were 0.5 eV off for Schottky and Frenkel pairs, nearly all in halides, and a like calculation of neutral oxygen vacancies was 0.8 eV off."}, "notes": ["Charges from +1 to −1 were calculated, in a supercell of 60 atoms whose images lie 11.4 Å apart. There, at one mean-value k-point, away from Γ, VASP relaxed eleven defect structures with PBEsol, and then, with r²SCAN+rVV10, the best at each charge that the defect held. A relaxation stops, often at its first step in the second functional, once it is predicted to gain under 4 meV more in the first or 8 meV in the second, and that gain is counted. One that runs out of steps may have up to 50 meV left. The size correction (after Kumagai and Oba) uses a static permittivity of 6.8 to 10.6 by axis.", "The remaining notes are on the crystal's structure and ground state.", "The gap in r²SCAN+rVV10 is typically 20 to 30% too narrow, by our tests."], "caution": "Some of these results are doubtful; see the notes after them.", "structure": {"cell": {"a": 7.633, "b": 12.934, "c": 6.677, "beta": 105.87}, "sites": [["Cs", "4e", 0.2432, 0.0803, 0.2081], ["Ga", "4e", 0.321, 0.7268, 0.3588], ["Se", "4e", 0.0508, 0.6757, 0.8632], ["Se", "4e", 0.2112, 0.5747, 0.153], ["Se", "4e", 0.5025, 0.6702, 0.6908]], "relaxed_in": "r²SCAN+rVV10", "starting_structure": "a measured one from the Crystallography Open Database"}, "values": {"host_band_gap_eV": 2.73, "stable_charges": [1, 0, -1], "transition_levels": [{"charges": "+1/0", "above_valence_band_eV": null, "below_conduction_band_eV": null}, {"charges": "0/-1", "above_valence_band_eV": 1.11, "below_conduction_band_eV": 1.62, "kind": "hole localised at the defect"}], "formation_energy_with_fermi_level_at_valence_band_top_eV": {"+1": 0.69, "0": 1.36, "-1": 2.47}, "formation_energy_with_fermi_level_in_mid_gap_eV": 1.1, "growth_for_these_energies": {"favours_the_defect": "most", "chemical_potentials_from_elements_at_0_K_eV": {"H": -0.71}, "in_equilibrium_with": ["H₂ gas at 1000 K and 1 bar"]}, "unpaired_electrons": {"+1": 0, "0": 1, "-1": 0}, "capture_of_a_carrier": {"charge_before": 0, "captures": "electron", "zero_phonon_line_eV": 1.62, "relaxation_energy_eV": 0.93, "mean_phonon_energy_meV": 46, "huang_rhys_factor": null, "classical_barrier_to_nonradiative_capture_eV": 0.13, "emission_peak_if_radiative_eV": 0.69, "emission_width_at_300_K_eV": 0.58}}, "ground_state": {"method": "r²SCAN+rVV10", "program": "our DFT code", "energy_above_hull_meV_per_atom": 5, "magnetic_order": "none"}, "notes_on_the_results": {"notes": ["Aligned by the mean electrostatic potential, HSE06's valence-band top lies 0.34 eV below r²SCAN+rVV10's, and its conduction-band bottom 0.34 eV above r²SCAN+rVV10's, whose gap is 2.05 eV with the supercell's settings. Unless it is said below, a deep level stays put while those edges move, so its depth changes by that edge's shift.", "The level (+1/0) isn't settled, since if the localised hole comes out too deep, it comes out too near the valence band. The crossing (+1/−1) doesn't depend on that, and lies 0.89 eV above the valence-band top. At the level (0/−1) the hole is localised on a single Se (one with 4 Cs and 1 Ga neighbours). Its energy is taken from the orbital that it empties, in the distorted cell with that orbital filled, since r²SCAN would spread it out, and moves with the valence-band top from r²SCAN to HSE06.", "At a charge of +1, it has 1 Se at 1.48 Å. At a charge of −1, it has 1 Se at 1.48 Å. At a charge of 0 the defect has the localised hole. 61% of its orbital is on one Se, with 23% on another Se nearby. The first Se's bond to Ga, of 2.37 Å, hardly changes, and its 4 bonds to Cs, of 3.51 to 4.50 Å, change by between −0.57 and +0.41 Å. The Se moves 0.58 Å relative to those neighbours. Another bond of 2.70 Å, between two Se, shortens by 0.33 Å.", "At a charge of 0 the defect can capture an electron from the conduction-band bottom, which frees 1.62 eV. The atoms then move, by 11.1 amu^½ Å in mass-weighted distance, and give 0.93 eV to phonons, so the emission peaks at 0.69 eV. Of that relaxation, 0.17 eV is the correction for the cell's size, mostly for the ions' polarisation beyond it. The motion and its forces are only those within the cell. By the forces that set off that motion, the phonons' mean energy is 46 meV, and so the Huang–Rhys factor is 20. That makes the band 0.49 eV wide at half its height in the cold, and 0.58 eV at 300 K. The two states' parabolas cross 0.13 eV up, which is the classical barrier to capture without light. Any error in HSE06's gap passes into these energies. Stiff modes rule the phonons' mean energy, and far softer ones the atoms' motion, so that Huang–Rhys factor can't be trusted. The electron is taken from its band's edge, though by this method it first traps itself in this crystal, by 0.93 eV, which would lower the zero-phonon line by as much. In our tests in GaN, this method's emission peaks were 0.15 to 0.9 eV too low.", "H is bonded at −1 as it is at +1, so it isn't a hydride there, and the two electrons are on the host. By this method a hole also traps itself in the perfect crystal, by 0.16 eV, so no more than the rest of its depth binds it to the defect.", "These numbers aren't settled, and are only for information. Counted from the valence-band top, the runs put the level (+1/0) at 0.67 eV.", "H₂ is taken as no richer than at 1000 K and 1 bar, and all else is at 0 K. With the Fermi level less than 0.26 eV below the conduction-band bottom its energy is below zero, so it would form until it had pushed the Fermi level back.", "The charge 0 is stable by only 0.22 eV, which is within this method's error, so it may not be stable at all. Only its likeliest places were calculated, so a lower one may have been missed. Only the nearest neighbours are listed, so longer bonds may be left out. HSE06 often makes so wide a gap too narrow, by a few tenths of an eV or, in the widest, by over 2 eV, so levels may lie further from one edge or both than is given, and one just inside the true gap may be missed. The edges' error also passes into the formation energies of charged states, and of those with a shallow or localised carrier."]}, "run_times": {"this_property": ["Our DFT code, r²SCAN single point (20 atoms, 20 k-points): 20 s on 4 vCPUs (AMD EPYC).", "Our DFT code, r²SCAN single point (20 atoms, 60 k-points): 9 s on 16 vCPUs (AMD EPYC).", "Our DFT code, r²SCAN single point with band energies, 4 runs (20 atoms): from 15 s (20 k-points, bands at 27 k-points) to 37 s (40 k-points, bands at 4 k-points) on 16 vCPUs, summing to 91 s.", "Our DFT code, HSE06 single point with band energies (20 atoms, 18 k-points, bands at 3 k-points): 3.3 min on 32 vCPUs (Intel Xeon).", "Our DFT code, r²SCAN DFPT Γ-point phonons, permittivity and Born charges with their ground state (20 atoms, 32 k-points, further k-points of its own for the field's response): 3.2 min on 16 vCPUs (Intel Xeon).", "pydefect, finite-size charge corrections, 19 runs: 2 to 4 s each on 4 vCPUs, summing to 51 s.", "Its runs, timed or not, include those on the perfect crystal, and any on an element, but not those behind its hull of competing phases."]}}